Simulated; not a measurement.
{"formula": "Sc4Pt3Cu", "space_group": "Pm", "property": "Bader charges", "method": {"name": "r²SCAN, with Bader's analysis of the density", "program": "our DFT code", "known_error": "In our tests on over 100 crystals, our DFT code's and VASP's mean charges of an element differed by 0.01 e in the median, and by about 0.3 e at most, in perchlorates, where our DFT code's match a calculation with all the electrons."}, "notes": ["Sites are numbered by element in the order of the structure's list, and are given only where an element's atoms differ by 0.05 e or more.", "A Bader charge is not an oxidation state: in a salt it's usually smaller, and in an alloy it also counts how the atoms share the space.", "Our own script averages the atoms' charges, and gives any maximum of the density on a bond between two like atoms of a non-metal or metalloid to those atoms.", "Electrons between the atoms, as in an electride, count as an atom's unless the density has a maximum there.", "The values leave out spin–orbit coupling."], "caution": "The crystal's structure or ground state is in some doubt; see the notes after the results.", "values": {"mean_charges_e": {"Sc": 1.62, "Pt": -1.85, "Cu": -0.92}, "charges_of_unlike_sites_e": {"Pt1": -1.72, "Pt2": -2.0, "Pt3": -1.84}, "mean_basin_volumes_Å3": {"Sc": 11.0, "Pt": 27.6, "Cu": 20.2}}, "structure": {"cell": {"a": 5.231, "b": 4.376, "c": 6.423, "beta": 90.33}, "sites": [["Sc", "1a", 0, 0, 0], ["Sc", "1a", 0.2169, 0, 0.4894], ["Sc", "1b", 0.5022, 0.5, 0.8575], ["Sc", "1b", 0.7065, 0.5, 0.3589], ["Pt", "1a", 0.5165, 0, 0.1276], ["Pt", "1a", 0.7183, 0, 0.6446], ["Pt", "1b", 0.1891, 0.5, 0.2196], ["Cu", "1b", 0.0037, 0.5, 0.7099]], "relaxed_in": "r²SCAN", "starting_structure": "a calculated one, made by putting other elements into a structure from the Materials Project or the Crystallography Open Database and relaxing it with the learned potential PET-OMat"}, "ground_state": {"method": "r²SCAN", "program": "our DFT code", "energy_above_hull_meV_per_atom": 19, "magnetic_order": "none"}, "notes_on_the_results": {"notes": ["The remaining notes are on the crystal's structure and ground state.", "Another structure of this formula, one from Alexandria in space group R-3m, lies 12 meV per atom below the crystal."]}, "run_times": {"this_property": ["Our DFT code, r²SCAN single point with Bader charges (8 atoms, 588 k-points): 26 s on 16 vCPUs (AMD EPYC)."]}}